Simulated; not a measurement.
{"material": "amorphous Sb₁₇Ge₅Se₄₆Te₃₂", "nominal_atomic_percent": {"Ge": 5.0, "Sb": 17.0, "Se": 46.0, "Te": 32.0}, "how_its_cells_were_made": "A learned potential (a NEP) cooled 6 melts of about 100 atoms (starting temperature 1200 K) at 0.7 K/ps, under 0.3 GPa, and another, PET-MAD, annealed them. VASP, in r²SCAN+rVV10 without spin, then relaxed each glass's atoms and volume at 0 K. The melts were cooled under a load, which was chosen to bring six trial glasses near their measured densities. So fast a quench leaves more disorder than a real glass has, and the composition may really crystallise or unmix.", "cell": "Number 4 of 6. One cell's values scatter about the glass's.", "atoms_in_the_cell": {"Ge": 5, "Sb": 18, "Se": 47, "Te": 33}, "structure": {"method": "A learned potential's quench, last relaxed in r²SCAN+rVV10 by our DFT code.", "cubic_cell_side_angstrom": 15.012, "positions_angstrom": {"Ge": [[2.12, 12.69, 0.81], [2.89, 13.72, 4.24], [9.1, 13.1, 5.15], [13.97, 14.51, 0.44], [0.77, 5.38, 2.9]], "Sb": [[14.95, 1.36, 3.98], [2.72, 1.05, 9.9], [13.77, 7.74, 0.03], [6.99, 3.52, 14.91], [0.88, 0.0, 12.79], [11.63, 10.05, 7.35], [6.95, 1.02, 6.75], [11.94, 1.98, 6.07], [13.46, 7.73, 4.42], [5.65, 4.86, 3.41], [14.95, 9.35, 9.12], [6.02, 11.42, 4.1], [0.65, 13.95, 7.69], [11.92, 10.37, 1.74], [6.19, 2.93, 10.13], [6.38, 1.03, 2.76], [10.95, 1.84, 10.2], [6.45, 7.33, 0.45]], "Se": [[14.01, 9.86, 13.37], [4.55, 9.41, 5.24], [7.41, 2.55, 4.6], [11.25, 11.95, 13.89], [14.17, 3.24, 5.57], [4.91, 13.37, 5.43], [13.92, 9.79, 6.03], [7.98, 7.78, 13.07], [13.2, 2.13, 11.64], [0.54, 1.24, 0.1], [2.95, 8.69, 9.21], [13.59, 13.93, 13.18], [10.6, 9.85, 3.91], [11.25, 8.17, 0.48], [9.39, 2.49, 12.17], [7.99, 13.72, 3.17], [3.33, 10.71, 1.42], [7.82, 11.26, 5.99], [12.41, 9.12, 9.64], [13.45, 6.1, 11.67], [14.53, 6.82, 8.5], [12.04, 12.63, 7.91], [3.29, 14.41, 1.98], [0.57, 1.44, 8.51], [11.4, 4.06, 8.93], [0.15, 12.84, 10.17], [12.01, 14.99, 1.57], [2.14, 6.28, 1.1], [4.88, 3.16, 1.46], [8.18, 1.42, 0.98], [14.89, 12.64, 1.59], [4.24, 2.59, 8.44], [13.1, 14.81, 5.44], [8.14, 2.82, 8.14], [1.52, 11.77, 4.35], [10.68, 6.89, 7.11], [7.99, 5.48, 1.48], [0.9, 6.86, 4.77], [7.6, 9.05, 2.02], [5.41, 5.44, 7.05], [3.1, 13.78, 8.53], [13.54, 5.38, 2.18], [1.83, 3.3, 3.19], [9.31, 14.82, 6.75], [2.44, 13.0, 13.51], [2.04, 0.51, 5.52], [14.32, 9.2, 2.36]], "Te": [[12.66, 2.65, 1.84], [9.97, 6.23, 9.54], [9.34, 5.63, 5.35], [8.32, 11.78, 11.23], [2.56, 10.51, 6.33], [5.13, 10.0, 12.53], [9.71, 4.98, 12.77], [2.82, 5.81, 10.57], [0.85, 8.97, 11.84], [1.65, 3.52, 11.68], [6.33, 8.91, 8.66], [3.2, 10.83, 10.57], [7.28, 11.15, 0.35], [4.67, 5.19, 13.36], [3.62, 4.18, 5.3], [6.73, 6.0, 11.64], [14.18, 4.0, 10.25], [5.5, 11.5, 8.87], [3.38, 9.13, 14.43], [11.52, 12.21, 4.6], [6.88, 6.94, 5.61], [12.41, 5.02, 13.68], [4.8, 2.09, 12.83], [9.57, 12.64, 0.89], [5.33, 14.31, 11.91], [4.06, 7.16, 2.56], [8.87, 9.33, 9.51], [7.56, 13.58, 13.52], [12.6, 12.86, 10.33], [10.57, 2.65, 3.61], [7.15, 0.29, 10.0], [1.83, 5.81, 8.0], [9.98, 10.13, 12.72]]}}, "density": {"method": "The volume that VASP's r²SCAN+rVV10 gave after the learned potential's quench.", "known_error": "It was about 4% under the measured density in 32 chalcogenide glasses and films.", "g_per_cm3": 5.14}, "thermal_conductivity": {"method": "Calculated by the harmonic theory of Allen and Feldman, in r²SCAN+rVV10 without spin, by our plane-wave PAW DFT code. That relaxed the cell's atoms again at its volume, to 0.003 eV/Å, and found its force constants by perturbation theory, at 300 eV and Γ. They were interpolated to 4×4×4 wavevectors. The long-ranged forces of the Born charges are left out in this cell, where the filled and empty levels at that k-point, which may be a defect's, lie within 0.5 eV, and the levels there are smeared by 0.05 eV. A mode's diffusivity sums its couplings to the others by the heat flux, and we gave that sum's delta function a Gaussian's standard deviation of 0.3 meV, which is four spacings of the lower half of the modes. The modes have Bose–Einstein statistics, and the structure is frozen at every temperature. Anharmonicity, the long free paths of sound waves, any electrons' heat and a film's interfaces are left out.", "known_error": "It usually reads low, and it failed its check on changes. For about 35 chalcogenide glasses and films at room temperature, it gave a median of about 0.75 of the measured value, and 0.6 to 1.15 for eight in ten. Most bulk selenides read about 0.7, as did Ge₂Sb₂Te₅, the best-measured film, while one laboratory's films and two Te-rich glasses mostly read high. It followed the changes among bulk Ge–Ga–Se glasses, but among like tellurides it did worse than assuming none. Other temperatures are unchecked, and many such glasses soften or crystallise below 600 K.", "at_300_k_w_per_m_k": 0.134, "along_x_y_and_z_at_300_k_w_per_m_k": [0.122, 0.142, 0.137], "by_temperature_w_per_m_k": {"100 K": 0.125, "150 K": 0.13, "200 K": 0.132, "250 K": 0.133, "300 K": 0.134, "400 K": 0.134, "500 K": 0.135, "600 K": 0.135}}, "run_times": ["r²SCAN+rVV10 relaxation, perturbation theory and Allen–Feldman sums in our DFT code (103 atoms): 3,716 s on 16 vCPUs (AMD EPYC)."]}